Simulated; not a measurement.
{"formula": "La2Pd12Si7", "space_group": "P-3", "property": "relaxed structure and formation energy", "method": {"name": "r²SCAN", "program": "dft", "known_error": "On alloys and other crystals with few anions or none in our tests, it missed measured formation enthalpies by 0.05 eV per atom and volumes by 1.5% on average. Its competing phases and elements may have used any of our builds. Put on one zero, their energies agreed within 0.13 meV per atom in nine of ten, but about one magnetic run in fifty ended in another state."}, "notes": ["A learned potential took the relaxation's first steps, and DFT finished it. No distortion of lower symmetry was looked for, except any that an order of spins or orbitals brings, so the crystal may be unstable against one.", "The hull is built from a list of measured and predicted phases of these elements, in the same method. Most of those were relaxed by a learned potential and then loosely by DFT, which in a few left the potential's cell as it was.", "In our tests the cohesive energies of 22 transition metals missed by 0.4 eV per atom on average, and a compound carries its elements' errors in proportion.", "The states at the Fermi level are averaged over about 0.1 eV.", "A label such as Pd1 counts that element's sites, in the structure's order.", "The formation energy is relative to double hcp La, fcc Pd (ferromagnetic in r²SCAN, unlike the real metal; the moments lower that metal by about 10 meV per Pd atom) and diamond Si.", "Our list of phases has no other structure of this formula, so none was compared."], "structure": {"cell": {"a": 9.992, "c": 3.924}, "sites": [["La", "2d", "1/3", "2/3", 0.2516], ["Pd", "6g", 0.059, 0.4384, 0.7484], ["Pd", "6g", 0.1119, 0.255, 0.2493], ["Si", "1a", 0, 0, 0], ["Si", "6g", 0.1107, 0.71, 0.7496]], "relaxed_in": "r²SCAN", "before_relaxation": {"source": "a calculated one from the Alexandria database", "space_group": "P-3", "cell": {"a": 10.072, "c": 3.931}, "sites": [["La", "2d", "1/3", "2/3", 0.2522], ["Pd", "6g", 0.0596, 0.4393, 0.7487], ["Pd", "6g", 0.1121, 0.2558, 0.25], ["Si", "1a", 0, 0, 0], ["Si", "6g", 0.1121, 0.7104, 0.7497]]}}, "values": {"formation_energy_eV_per_atom": -0.811, "energy_above_hull_meV_per_atom": 0, "cohesive_energy_eV_per_atom": 5.08, "band_gap_eV": 0.0, "states_at_fermi_level_per_eV_per_atom": 0.33, "unenhanced_sommerfeld_coefficient_mJ_per_K2_per_mol_of_atoms": 0.79, "density_g_per_cm3": 8.57, "volume_Å3_per_atom": 16.16, "magnetic_order": "none", "dimensions_of_bonding": 3, "is_polar": false, "nearest_neighbours_Å": {"Pd–Si": 2.42, "La–Si": 3.15}, "neighbours": {"La": "6 Si (3 at 3.15 and 3 at 3.16 Å), 12 Pd at 3.20 to 3.57 Å and 2 La at 3.92 Å", "Pd1": "4 Si at 2.50 to 2.54 Å, 5 Pd at 2.85 to 2.91 Å and 3 La (1 at 3.20, 1 at 3.22 and 1 at 3.52 Å)", "Pd2": "4 Si (2 at 2.42 and 2 at 2.56 Å), 7 Pd at 2.85 to 2.96 Å and 1 La at 3.57 Å", "Si1": "6 Pd at 2.42 Å", "Si2": "7 Pd at 2.42 to 2.56 Å and 2 La at 3.15 and 3.16 Å"}, "shortest_distances_of_other_pairs_Å": {"Si–Si": 3.71}, "lowest_mixture_of_other_formulas": [{"formula": "Pd2Si", "space_group": "P-62m", "share_of_atoms": 0.429, "formation_energy_eV_per_atom": -0.683, "structure_is_from": "the Materials Project"}, {"formula": "LaPd2Si2", "space_group": "I4/mmm", "share_of_atoms": 0.374, "formation_energy_eV_per_atom": -0.958, "structure_is_from": "the Materials Project"}, {"formula": "La3Pd20Si6", "space_group": "Fm-3m", "share_of_atoms": 0.197, "formation_energy_eV_per_atom": -0.812, "structure_is_from": "the Materials Project"}], "energy_above_that_mixture_meV_per_atom": 0}, "notes_on_the_results": {"notes": ["The relaxed crystal is itself among the listed phases, one from Alexandria.", "No lower state came from starting with parallel spins."]}, "run_times": {"relaxation_and_ground_state": ["The learned potential PET-MAD, first guess at the structure, which DFT may not use (21 atoms): 15 s on 4 vCPUs (AMD EPYC).", "r²SCAN single point, 2 runs (21 atoms): 7 s (36 k-points, spin-polarised) and 12 s (325 k-points) on 16 vCPUs.", "r²SCAN single point, 3 runs (21 atoms, 96 k-points, light settings): from 22 s to 80 s (spin-polarised) on 4 vCPUs (Intel Xeon), summing to 2.2 min.", "r²SCAN relaxation (21 atoms, 144 k-points, 5 steps): 15 s on 16 vCPUs (Intel Xeon).", "r²SCAN single point with band energies (21 atoms, 144 k-points, bands at 116 k-points): 2.4 min on 4 vCPUs (Intel Xeon Platinum 8488C).", "Together these used 29 vCPU-minutes."]}}